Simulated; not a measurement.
{"formula": "Ba5PbS6", "space_group": "C2/m", "property": "spin–orbit splittings at the band edges", "method": {"name": "r²SCAN with spin–orbit coupling", "program": "dft", "known_error": "In our tests on 11 semiconductors with no atom heavier than tellurium, r²SCAN's split-off energies were typically 5% under the measured ones (in Carrier and Wei, arXiv:cond-mat/0403409), while its gaps are usually too narrow, and its spin splittings have had only one test against measurement (Sakano et al., arXiv:1205.3005)."}, "notes": ["The bands, and so the gap, were made self-consistent with spin–orbit coupling, with no atom moved.", "The crystal has an inversion, which with time reversal keeps every level twofold, so no band's spins are split.", "Coordinates of k are in the reciprocal axes of the conventional cell.", "The remaining notes are on the crystal's structure and ground state.", "The gap in r²SCAN+rVV10 is typically 20 to 30% too narrow, by our tests."], "structure": {"cell": {"a": 7.741, "b": 13.405, "c": 7.735, "beta": 109.48}, "sites": [["Ba", "2a", 0, 0, 0], ["Ba", "4g", 0, 0.3342, 0], ["Ba", "4h", 0, 0.1668, 0.5], ["Pb", "2d", 0, 0.5, 0.5], ["S", "4i", 0.2558, 0, 0.7458], ["S", "8j", 0.2452, 0.3369, 0.7463]], "relaxed_in": "r²SCAN+rVV10", "starting_structure": "a calculated one from the Alexandria database"}, "values": {"r²SCAN_gap_without_the_coupling_eV": 2.61, "r²SCAN_gap_with_the_coupling_eV": 2.59, "valence_top_at": "zone-boundary point k = (0, 0, 0.5)", "conduction_bottom_at": "zone-boundary point k = (0.5, 0.5, −0.5)", "valence_spin_splitting_meV": 0, "valence_spin_splitting_coefficient_α_eV_Å": 0, "conduction_spin_splitting_meV": 0, "conduction_spin_splitting_coefficient_α_eV_Å": 0}, "ground_state": {"method": "r²SCAN+rVV10", "program": "dft", "energy_above_hull_meV_per_atom": 8, "magnetic_order": "none"}, "notes_on_the_results": {"notes": ["Without the coupling, neither edge is a threefold level that lies clear of the other bands, so no split-off energy is given."]}, "run_times": {"this_property": ["r²SCAN single point, 2 runs (12 atoms): 5 s (3×3×3 k-mesh) and 10 s (5×5×5 k-mesh) on 4 vCPUs (AMD EPYC).", "r²SCAN single point with band energies, 2 runs (12 atoms, 3×3×3 k-mesh): 11 s (bands at 81 k-points) and 13 s (bands at 73 k-points) on 16 vCPUs (Intel Xeon).", "r²SCAN single point with band energies (12 atoms, 3×3×3 k-mesh, bands at 22 k-points): 7 s on 4 vCPUs (AMD EPYC).", "r²SCAN+SOC single point with band energies (12 atoms, 3×3×3 k-mesh, with a search for the band edges over many further k-points): 12 s on 16 vCPUs (AMD EPYC).", "Together these used 11 vCPU-minutes."]}}